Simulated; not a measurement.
{"formula": "ZrC", "space_group": "Fm-3m", "property": "dilute substitutional solute", "of": {"solute": "O", "on_the_site_of": "C"}, "method": {"name": "r²SCAN supercell, relaxed in a fixed cell and corrected for its strain", "program": "dft", "known_error": "In pure non-magnetic metals, plain r²SCAN missed 22 measured heats of solution by 0.13 eV on average and up to 0.5, 32 changes of volume by 0.6 Å³ and up to 3.8, with transition metals' the worst, and 18 bindings with a vacancy by 0.07 eV and up to 0.2, and all three heats at saturation were 0.3 to 0.7 eV too high; no compound was checked."}, "notes": ["One atom of O took the place of one of C in a supercell of 54 atoms that repeats every 10.0 Å, and the atoms were relaxed in the fixed cell."], "values": {"replaces": "C", "heat_of_solution_from_its_element_eV": -6.03, "chemical_potential_of_the_replaced_atom_for_that_heat_from_its_element_eV": -1.29, "heat_of_solution_at_saturation_eV": -0.25, "change_of_volume_Å3_per_solute_atom": -1.5, "strongest_binding_with_a_neighbouring_vacancy_that_is_not_rare_at_that_chemical_potential_eV": -0.07, "that_vacancy_is_of": "C"}, "structure": {"cell": {"a": 4.711}, "sites": [["Zr", "4a", 0, 0, 0], ["C", "4b", 0.5, 0.5, 0.5]], "relaxed_in": "r²SCAN", "starting_structure": "a measured one from the Crystallography Open Database"}, "ground_state": {"method": "r²SCAN", "program": "dft", "energy_above_hull_meV_per_atom": 0, "magnetic_order": "none"}, "notes_on_the_results": {"notes": ["Its heat of solution on C is −6.03 eV, counted from O₂ molecules, so dissolving it gives off heat. That is for the growth of the host that favours the solute most, with a chemical potential, counted from the element at 0 K, of −1.29 eV for C, in equilibrium with solid Zr₁₀C₉ from the Materials Project. At saturation the heat on C is −0.25 eV, with chemical potentials, counted from the elements at 0 K, of −4.73 eV for O and −0.24 eV for C, in equilibrium with solid Zr₆C₅O from Alexandria. That heat depends on how stable solid Zr₆C₅O really is, for which only a predicted structure was used. With little or no cost even then, it may dissolve far beyond the dilute limit, or form a compound that isn't listed. The other elements' sites weren't calculated, and may be cheaper.", "Relaxing moves the nearest atoms: 6 Zr by 0.04 Å outwards. The O stays on the site, and as nearest neighbours has 6 Zr at 2.40 Å. By the cell's stress and the host's bulk modulus, each atom of O would shrink the crystal by 1.5 Å³, or 11% of a mean atom's volume. This state has no moments, and no run started with one on the solute.", "Its binding energy with a vacancy of C at 3.33 Å is −0.07 eV, so they repel. There the O, which is on C, hardly moves towards the empty site or away. With other neighbours it is 1.53 eV for Zr at 2.36 Å. Each is counted from the solute and the vacancy in cells of their own, with every cell corrected for its strain. A lone vacancy takes −0.04 eV on C and 9.00 eV on Zr, in the growth for which the heat of solution is given. A kind that takes over 0.3 eV more than the cheapest is rare, and its binding doesn't count.", "No site between the atoms was calculated. Each cell was relaxed again after the O, or a lone vacancy's neighbour, had been pushed 0.3 Å off its place, so that no symmetry could hold it. That gained no more than 0.02 eV. A lower form may still have been missed. Zero-point motion and the entropy of vibrations are left out."]}, "run_times": {"this_property": ["Choice of a supercell: 3 s on 16 vCPUs (AMD EPYC).", "r²SCAN single point (2 atoms, 18×18×18 k-mesh): 3 s on 4 vCPUs (Intel Xeon 6975P-C).", "r²SCAN single point (53 atoms, 3×3×3 k-mesh, spin-polarised): 17 s on 16 vCPUs (AMD EPYC).", "r²SCAN single point, 2 runs (2 atoms, 18×18×18 k-mesh): 5 s each on 4 vCPUs (AMD EPYC).", "r²SCAN single point, 9 runs: from 14 s (54 atoms, 3×3×3 k-mesh, spin-polarised) to 87 s (53 atoms, 6×6×6 k-mesh) on 16 vCPUs, summing to 5.3 min.", "r²SCAN relaxation in a fixed cell, 14 runs (3×3×3 k-mesh): from 10 s (54 atoms, 4 steps) to 59 s (53 atoms, 5 steps) on 16 vCPUs, summing to 6.1 min.", "r²SCAN relaxation in a fixed cell (53 atoms, 3×3×3 k-mesh, 5 steps): 16 s on 16 vCPUs (AMD EPYC).", "Together these used 3.2 vCPU-hours.", "Its runs, timed or not, include those on the perfect crystal, but not any shared ones behind its elements' energies and its competing phases."]}}